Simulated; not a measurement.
{"formula": "CdSO3", "space_group": "R-3", "property": "Bader charges", "method": {"name": "r²SCAN, with Bader's analysis of the density", "program": "our DFT code", "known_error": "In our tests on over 100 crystals, our DFT code's and VASP's mean charges of an element differed by 0.01 e in the median, and by about 0.3 e at most, in perchlorates, where our DFT code's match a calculation with all the electrons."}, "notes": ["A Bader charge is not an oxidation state: in a salt it's usually smaller, and in an alloy it also counts how the atoms share the space.", "Our own script averages the atoms' charges, and gives any maximum of the density on a bond between two like atoms of a non-metal or metalloid to those atoms.", "The remaining notes are on the crystal's structure and ground state.", "The gap in r²SCAN is typically 20 to 30% too narrow, by our tests."], "values": {"mean_charges_e": {"Cd": 1.42, "S": 2.62, "O": -1.35}, "mean_basin_volumes_Å3": {"Cd": 14.8, "S": 13.6, "O": 14.3}}, "structure": {"cell": {"a": 13.352, "c": 8.318}, "sites": [["Cd", "18f", 0.046, 0.2672, 0.0945], ["S", "18f", 0.0158, 0.1735, 0.6947], ["O", "18f", 0.0126, 0.7331, 0.3588], ["O", "18f", 0.0283, 0.8542, 0.1298], ["O", "18f", 0.0927, 0.5743, 0.3824]], "relaxed_in": "r²SCAN", "starting_structure": "a calculated one from the Materials Project"}, "ground_state": {"method": "r²SCAN", "program": "our DFT code", "energy_above_hull_meV_per_atom": 110, "magnetic_order": "none"}, "run_times": {"this_property": ["Our DFT code, r²SCAN single point with Bader charges (30 atoms, 5×5×5 k-mesh): 17 s on 16 vCPUs (AMD EPYC)."]}}